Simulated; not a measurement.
{"formula": "Ge2PoO6", "space_group": "P-31m", "property": "refractive index and optical absorption", "method": {"name": "r²SCAN with spin–orbit coupling, by independent particles, with the shift that would give HSE06's gap without the coupling, and without excitons, local fields or phonons", "program": "dft", "known_error": "In our tests it missed 15 measured gaps of compounds of Tl, Pb or Bi by 0.4 eV on average, mostly too low, and eight refractive indices were 4% too high."}, "notes": ["Each transition is smeared by 0.1 eV, which limits how well an onset is placed.", "The remaining notes are on the crystal's structure and ground state.", "Nearly all the compounds of Po from which the hull is built are copies of like elements' compounds, so a missing competing phase is likelier than usual.", "Without spin–orbit coupling, the gap in r²SCAN of a compound of Pb, Bi or Po can be far wider than the real one, as it is in PbTe and Bi₂Te₃.", "With spin–orbit coupling a gap in r²SCAN is usually too narrow, so it needn't be nearer the real one than the gap without."], "values": {"refractive_index_at_long_wavelengths": 2.32, "electronic_permittivity": 5.36, "refractive_index_at_589_nm": 2.46, "refractive_index_at_589_nm_by_polarisation": {"across c": 2.44, "along c": 2.5}, "birefringence_at_long_wavelengths": 0.048, "birefringence_at_589_nm": 0.058, "abbe_number": 9.3, "onset_of_direct_absorption_at_1_per_μm_eV": 2.76, "onset_above_band_gap_eV": 0.14, "onset_of_direct_absorption_at_10_per_μm_eV": 3.23, "direct_absorption_at_589_nm_per_μm": 0, "efficiency_of_an_ideal_solar_cell_0.5_μm_thick_by_direct_absorption_percent": 7.0}, "structure": {"cell": {"a": 4.97, "c": 4.761}, "sites": [["Ge", "2c", "1/3", "2/3", 0], ["Po", "1b", 0, 0, 0.5], ["O", "6k", 0.3679, 0, 0.2179]], "relaxed_in": "r²SCAN", "starting_structure": "a guess, made by putting other elements into another crystal's structure, with its cell estimated from like compounds, by learned potentials and a fit to DFT's volumes"}, "ground_state": {"method": "r²SCAN", "program": "dft", "energy_above_hull_meV_per_atom": 0, "magnetic_order": "none"}, "notes_on_the_results": {"notes": ["Every transition is moved up by 0.67 eV, which without the coupling would make the least direct gap 4.16 eV, as in HSE06. The coupling narrows r²SCAN's least direct gap by 1.40 eV, to 2.09 eV, which the shift makes 2.75 eV. It narrows r²SCAN's band gap by 1.37 eV, and the same change turns the 4.00 eV in HSE06 into 2.63 eV.", "The polarisations' onsets lie close together: their spread, from where one reaches 1 per μm to where all do, is 0.06 eV.", "Up to 10 eV, the mean ε₂, smoothed by 0.1 eV, has peaks of 3.9 at 3.7 eV, 6.1 at 5.5 eV and 4.9 at 7.5 eV.", "Sunlight (AM1.5G) offers 4.8 mA/cm² above the band gap of 2.63 eV, of which a film 500 nm thick on a mirror, with no reflection at its front, absorbs 3.3 by direct transitions. With only the radiative loss of a perfect absorber with that gap, a film's efficiency would be 7.0%.", "Without the coupling, by the same functional and shift, absorption would reach 1 per μm at 4.16 eV, which is 0.16 eV above its band gap of 4.00 eV; the spread between polarisations would be 0.21 eV; the index at 589 nm would be 2.29; the Abbe number would be 21.5; a film's efficiency would be 0.0%."]}, "run_times": {"this_property": ["r²SCAN single point (9 atoms, 96 k-points): 6 s on 4 vCPUs (Intel Xeon).", "HSE06 single point with band energies (9 atoms, 4×4×4 k-mesh, bands at 4 k-points): 21 s on 16 vCPUs (Intel Xeon).", "r²SCAN+SOC single point with band energies (9 atoms, 96 k-points, with a search for the band edges over many further k-points): 32 s on 16 vCPUs (Intel Xeon).", "r²SCAN+SOC single point with independent-particle optics (9 atoms, 150 k-points, 18,750-point k-mesh for the optics, 50 empty bands): 23 min on 32 vCPUs (Intel Xeon).", "r²SCAN single point with independent-particle optics (9 atoms, 150 k-points, 18,750-point k-mesh for the optics, 25 empty bands): 3.7 min on 16 vCPUs (Intel Xeon).", "r²SCAN single point with independent-particle optics (9 atoms, 6×6×6 k-mesh, 25 empty bands, k·p interpolation between the k-points): 7.2 min on 4 vCPUs (Intel Xeon).", "Together these used 14 vCPU-hours."]}}